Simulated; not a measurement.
{"formula": "La2Ni3IrSn4", "space_group": "P-4m2", "property": "plasma frequency and Fermi velocity", "method": {"name": "r²SCAN", "program": "The DFT code and BoltzTraP2 26.3.1", "known_error": "In our tests on 28 metals, its plasma frequencies missed the measured ones by 13% in the median and were mostly too high, most of all in the magnets Fe and FeSn, at 1.7 and 2.6 times the measured."}, "notes": ["BoltzTraP2 interpolated the bands from 654 irreducible k-points. The sums over the Fermi surface are at 300 K, without spin–orbit coupling. The plasma frequency is Drude's, unscreened. All electrons are taken to have one mean free path λ, which isn't calculated. Correlations that make electrons heavier are left out.", "These are the figures of the magnetic order that is given, and can change much with that order.", "The remaining notes are on the crystal's structure and ground state.", "r²SCAN can give a metal moments that are too large, or that the real one lacks, and can choose the wrong order."], "values": {"plasma_frequency_eV": 3.84, "rms_fermi_velocity_1e5_m_per_s": 4.7, "resistivity_times_mean_free_path_1e-16_ohm_m2": 16.6, "lowest_plasma_frequency_eV": 3.16, "highest_plasma_frequency_eV": 4.14, "resistivity_times_mean_free_path_along_best_axis_1e-16_ohm_m2": 14.4, "resistivity_times_mean_free_path_along_worst_axis_1e-16_ohm_m2": 24.3, "spin_polarisation_of_current_percent": 7}, "structure": {"cell": {"a": 4.46, "c": 10.409}, "sites": [["La", "2g", 0, 0.5, 0.2441], ["Ni", "1a", 0, 0, 0], ["Ni", "2g", 0, 0.5, 0.6236], ["Ir", "1b", 0.5, 0.5, 0], ["Sn", "1c", 0.5, 0.5, 0.5], ["Sn", "1d", 0, 0, 0.5], ["Sn", "2g", 0, 0.5, 0.866]], "relaxed_in": "r²SCAN", "starting_structure": "a calculated one from the Alexandria database"}, "ground_state": {"method": "r²SCAN", "program": "dft", "energy_above_hull_meV_per_atom": 19, "magnetic_order": "ferromagnetic"}, "notes_on_the_results": {"notes": ["The plasma frequency is 4.14 eV in the ab plane and 3.16 along c, with a root mean square of 3.84.", "The resistivity times λ is 14.4 × 10⁻¹⁶ Ω m² in the ab plane and 24.3 along c, with a harmonic mean of 16.6.", "The mean plasma frequency is 2.80 eV for the majority spin and 2.62 eV for the minority spin, which add in squares. In these sums the two spins have 0.29 and 0.23 states per eV and atom, with root-mean-square velocities of 4.60 and 4.82 × 10⁵ m/s. With one relaxation time, the current's spin polarisation is 7%, in favour of the majority spin."]}, "run_times": {"this_property": ["r²SCAN single point with band energies, 7 runs (10 atoms, 486 k-points, spin-polarised): from 28 s (bands at 50 k-points) to 1.7 min (bands at 654 k-points) on 16 vCPUs (AMD EPYC), summing to 7.4 min.", "BoltzTraP2, band interpolation and Boltzmann transport, 4 runs (10 atoms, 14 bands): from 7 s (50 irreducible k-points) to 13 s (654 irreducible k-points) on 4 vCPUs (AMD EPYC), summing to 35 s.", "Together these used 2.0 vCPU-hours."]}}